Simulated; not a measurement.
{"step": "CHCO* → CHC* + O*", "face": "Rh(100)", "about": "Part of a network of reactions for the thermal atomic layer deposition of Rh on itself. The slab was cut from the crystal at rev-vdW-DF2's lattice (a = 3.811 Å), and is 7.6 Å thick, with its lowest 60% of atoms held. In rev-vdW-DF2 its surface energy is 14% above that of the lowest face that was tried, (111). In rev-vdW-DF2's tests of this slab with Cl, CO and an adatom, a finer k-mesh than the energies' moved an energy of adsorption by up to 0.01 eV (0.6%), a wider cell (where the site was the same) by 0.007 eV (0.4%), and more held layers by 0.02 eV (1.1%), where the percentages are of those energies' mean size.", "method": "Plane-wave PAW DFT in our DFT code. rev-vdW-DF2 made the structures and vibrations, from starts that learned potentials proposed, and r²SCAN+rVV10, optB88-vdW and RPBE are single points on those structures. optB88-vdW is close kin to rev-vdW-DF2, so their agreement shows little, and RPBE has no dispersion, so it binds large fragments too weakly. A star marks what is adsorbed. Each fragment is alone in its cell on a clean face, where a film that grows is crowded and rough. Energies are electronic, with no zero-point energy unless they say so. The slab is Rh80, with its lowest 48 atoms held, in a cell of 1.16 nm² by 22.5 Å, with a dipole correction. Its k-mesh is 2×2 shifted for structures and 3×3 for energies, which are extrapolated from a Gaussian smearing of 0.2 eV. Each energy had a search for lower electronic states. rev-vdW-DF2's also tested for a magnet, and the other methods have spin only where it found one. Wavenumbers are with the slab held still, so by the reduced mass the stretch of a bond to one of its atoms is too low, by up to about half where that atom is much the lighter. Reactants and products are each at their lowest found, and apart, from runs that aren't among those timed here. Atoms count as bonded within 1.22 times the sum of their covalent radii plus 0.1 Å, and hollows of different stacking aren't told apart.", "search": "The learned potential PET-MAD began 18 scans and 40 guesses with the bonds half made, and refined the lowest, which it also tried at 24 other places. Another learned potential climbed from 32 copies of the lowest tops. DFT tried 2 of the lowest paths, and a lower one may exist. Moves between sites and conformers are taken to be faster than the step. One calculator jumped between all these structures, which is the likely cause of any warning on its trajectory's energy.", "known_errors": ["Against 15 barriers of small molecules on Ru, Rh, Ir and NiAl, derived from measurements (three are those of functionals that match molecular beams, one of them RPBE), the mean absolute error was 0.41 eV (46% of the mean size) in rev-vdW-DF2, 0.50 (55%) in r²SCAN+rVV10, 0.35 (39%) in optB88-vdW and 0.16 (18%) in RPBE. On average rev-vdW-DF2 put the 7 from the gas 0.56 eV (77%) too low, the 5 splittings on the surface 0.29 eV (31%) too low and the 3 recombinations 0.28 eV (22%) too high. In rev-vdW-DF2, 29 differences between them of over 0.2 eV (0.87 on average) were 58% off, and 86% had the right sign. So rev-vdW-DF2 missed our pass mark (0.2 eV and 25%, with differences under 50% off and 85% right in sign). RPBE met it. Trends between faces are barely tested. No measured case had a halogen, a precursor or a large ligand, or was on Mo or a silicide.", "A random 162 steps were searched again on PET-MAD alone, about three times as hard and from another seed. In rev-vdW-DF2 its top was over 0.1 eV lower (about 14% of a typical barrier) in 24, and that much higher in 11. Only 10 of the lower ones were converged saddles that lead to the products, and those were at most 0.5 eV lower.", "As a test of the program alone, VASP made r²SCAN+rVV10 single points on the same structures for 1099 steps of smaller fragments without spin. Its barriers differed from our DFT code's by a mean 0.004 eV (0.6% of their mean size), and by at most 0.03."], "outcome": "The top is a saddle that was converged on DFT's forces, with a negative curvature along its mode. DFT relaxations from its two sides gave the structures before and after it. Those could stop at 0.05 eV/Å, so either may be a shelf and no true minimum.", "top_above_the_reactants_eV": {"rev-vdW-DF2": 1.77, "r²SCAN+rVV10": 1.76, "optB88-vdW": 1.82, "RPBE": 1.97, "range": "0.21 eV, 11% of their mean size (0.06 eV without RPBE)"}, "reaction_energy_eV": {"rev-vdW-DF2": -0.13, "r²SCAN+rVV10": -0.32, "optB88-vdW": -0.08, "RPBE": 0.15, "range": "0.47 eV, 276% of their mean size (0.24 eV without RPBE)", "signs": "differ, but only by RPBE's"}, "rates": {"about": "By transition-state theory, at kT/h over the highest in free energy of the top and the two sides, with no tunnelling, diffusion or count of equivalent paths. Where two fragments meet, a constant is per site, and is to be multiplied by both coverages. The adsorbate's atoms vibrate harmonically on a rigid slab, with imaginary modes and those under 50 cm⁻¹ raised to that, which understates the entropy of what is loosely bound.", "°C": [200, 300, 400], "forward": {"rev-vdW-DF2_zero_point_change_to_the_top_eV": -0.05, "rev-vdW-DF2_prefactor_over_the_top_at_300_°C_per_s": "2.3e+12", "log10_rate_constant_per_s": {"rev-vdW-DF2": [-6.0, -2.7, -0.5], "r²SCAN+rVV10": [-5.9, -2.7, -0.4], "optB88-vdW": [-6.5, -3.2, -0.8], "RPBE": [-8.1, -4.5, -2.0], "range": [2.2, 1.8, 1.6], "range_without_RPBE": [0.6, 0.5, 0.4]}}, "backward": {"rev-vdW-DF2_zero_point_change_to_the_top_eV": 0.0, "rev-vdW-DF2_prefactor_over_the_top_at_300_°C_per_s": "3.7e+12", "log10_rate_constant_per_s": {"rev-vdW-DF2": [-7.6, -4.1, -1.6], "r²SCAN+rVV10": [-9.6, -5.7, -3.0], "optB88-vdW": [-7.7, -4.1, -1.6], "RPBE": [-6.8, -3.4, -1.0], "range": [2.8, 2.3, 2.0], "range_without_RPBE": [2.0, 1.6, 1.4]}}}, "in_rev-vdW-DF2": {"apart": {"CHCO*": "C to 2 Rh (×2)", "CHC*": "C to 4 Rh; C to 2 Rh", "O*": "O to 4 Rh"}, "along_the_path": {"before": {"eV_against_the_top_on_the_structures_mesh": -1.71, "parting_C3–O4_Å": 1.22, "bonded": "C to 2 Rh (×2)"}, "top": {"eV_against_the_top_on_the_structures_mesh": 0.0, "parting_C3–O4_Å": 1.85, "bonded": "C to 2 Rh; C to 4 Rh; O to 2 Rh"}, "after": {"eV_against_the_top_on_the_structures_mesh": -1.54, "parting_C3–O4_Å": 3.01, "bonded": "C to 2 Rh; C to 4 Rh; O to 4 Rh"}}, "at_the_top": {"bonds_to_the_slab_Å": {"C1–Rh(s)": [2.09, 2.09], "C3–Rh(s)": [2.0, 2.0, 2.35, 2.35], "O4–Rh(s)": [2.07, 2.07]}, "own_bonds_Å": {"C1–H2": 1.09, "C1–C3": 1.37}, "bader_charge_e": -0.92, "bader_charges_e": {"C1": -0.21, "H2": 0.12, "C3": -0.15, "O4": -0.69}, "work_function_eV": {"clean": 5.37, "with_it": 5.3}, "d_band_centre_of_the_bonded_atoms_when_clean_eV": -1.69, "largest_move_of_a_slab_atom_Å": 0.15, "wavenumbers_cm-1": "520i 147 255 308 398 409 445 458 660 863 1313 3104", "structure_Å": "C1 0.00 0.00 1.62; H2 -0.36 0.00 2.64; C3 1.24 0.00 1.04; O4 3.03 0.00 1.52; Rh(s) -0.43 1.36 0.09; Rh(s) -0.43 -1.36 0.09; Rh(s) 2.36 1.39 0.14; Rh(s) 2.36 -1.39 0.14"}}, "run_times": ["a search for a fragment's poses with the learned potential PET-MAD (84 atoms): 554 s on 16 vCPUs (AMD EPYC).", "a search for a step's saddles with the learned potential PET-MAD (84 atoms): 1,829 s on 16 vCPUs (AMD EPYC).", "rev-vdW-DF2 search for a saddle and its ends in our DFT code, with the learned potential PET-MAD choosing the steps (84 atoms): 822 s on 16 vCPUs (Intel Xeon).", "rev-vdW-DF2 relaxation of a slab in our DFT code (80 atoms): 67 s on 16 vCPUs (Intel Xeon).", "rev-vdW-DF2 single point on a slab in our DFT code, with a search for lower electronic states, 3 runs (80 to 84 atoms): 26 to 531 s each on 16 vCPUs (AMD EPYC).", "r²SCAN+rVV10 single point on a slab in our DFT code, with a search for lower electronic states, 2 runs (80 to 84 atoms): 245 to 309 s each on 16 vCPUs (AMD EPYC, Intel Xeon).", "optB88-vdW single point on a slab in our DFT code, with a search for lower electronic states, 2 runs (80 to 84 atoms): 66 to 98 s each on 16 vCPUs (AMD EPYC, Intel Xeon).", "RPBE single point on a slab in our DFT code, with a search for lower electronic states, 2 runs (80 to 84 atoms): 41 to 65 s each on 16 vCPUs (AMD EPYC, Intel Xeon).", "searches for saddles and their ends with a learned potential, and not DFT (84 atoms): 9 s on one shared H100.", "rev-vdW-DF2 force constants of an adsorbate by finite differences in our DFT code (84 atoms): 927 s on 16 vCPUs (Intel Xeon)."]}